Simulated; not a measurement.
{"material": "amorphous SiO₂/largely crystalline HfO₂ with an oxide layer of 50% In and 50% Mo", "family": "dipole layers between amorphous silica and largely crystalline hafnia", "design": {"dopant": "Mo", "codopant": "In", "share": 50}, "added_cations_1e14_per_cm2": {"In": 3.63, "Mo": 3.63}, "method": "Learned potentials made this structure. NEP89 quenched the two films, and PET-MAD relaxed them, and then, with every mass set to 25 u, melted the middle of the stack at 5000 K, held it at 3200 K for 4.5 ps, cooled it to 1400 K in 9 ps and then to 100 K, and relaxed it. r²SCAN at 500 eV (PAW, Γ point, dipole correction) then relaxed it for up to 12 steps, towards 0.12 eV/Å. Atoms tagged 0 stayed where the potentials put them, and those tagged 2 moved as one body. The undoped stacks' and crystalline oxides' values were calculated beforehand in the DFT code, with the same PAW files. A threshold shift is the vacuum step of a blank, which is the same stack with a layer of HfO₂, less this stack's.", "check_against_measurements": "This method missed its check: for six elements, differences between mean shifts were 0.32 V off, where 0.25 was allowed and predicting no change gives 0.44. That supports a large change's direction, and not its size. The other quantities are unchecked. No measured shift was compared for In. No measured shift was compared for Mo.", "limits": "There is no silicon channel, gate metal or fixed charge, and the layer was put at the interface by hand. The potentials have no explicit long-range electrostatics. PET-MAD's energies favour large dipoles more than r²SCAN's do, so it probably exaggerates differences between layers. The slab's free faces can set its gap. The melt's height is fixed by an assumed volume for each oxide, which the added thickness mostly repeats.", "note": "This is one small glass. Its step scatters from glass to glass by 0.6 to 1.2 V, depending on the layer, so only the mean of many is a prediction. A state's shares are as the DFT code divides it among the atoms, and another division would give other shares.", "zero_of_the_shifts": "The blank only adds HfO₂ to HfO₂, which should shift nothing, yet its vacuum step lies 0.26 ± 0.05 V from that of the stack with no layer, for an unknown cause. So the zero of these shifts is unsure by about that much, and those from the blank were mostly more negative than the measured ones. This layer's mean shift is negative from the blank and positive from the stack with no layer, so the calculation doesn't show which way it moves a threshold.", "threshold_shift_of_all_cells_V": {"mean": -0.236, "standard_error": 0.079, "cells": 126, "mean_from_the_stack_with_no_layer": 0.022}, "r2SCAN": {"vacuum_step_hafnia_less_silica_eV": -1.527, "slab_gap_eV": 2.393, "highest_filled_state_shares": {"O": 0.95, "Si": 0.03, "Hf": 0.0, "Mo": 0.0, "In": 0.02}, "lowest_empty_state_shares": {"O": 0.38, "Si": 0.01, "Hf": 0.02, "Mo": 0.57, "In": 0.02}, "threshold_shift_V": 0.109, "largest_force_left_eV_per_angstrom": 0.087, "dopants": {"In": {"effective_coordination_number": 4.49, "oxygen_bond_angstrom": 2.096, "share_of_its_oxygens_on_Si": 0.72, "share_of_its_oxygens_on_Hf": 0.22}, "Mo": {"effective_coordination_number": 4.22, "oxygen_bond_angstrom": 1.803, "share_of_its_oxygens_on_Si": 0.33, "share_of_its_oxygens_on_Hf": 0.28}}, "Si_O_Si_bridges": 40, "oxygens_on_one_Si": 16, "O_O_bonds": 0}, "structure_from_the_learned_potentials": {"cell_angstrom": [10.5, 10.5, 30.0], "elements": "O O O O O O Si O O O O O Si Si O O Si O O Si O O Si Si O O O Si O Si Si O O O O O Si O O O Si O O Si Si Si O Si Si Si Si Si O O Si Si O O O O O Si O O Si O O O O O O O Hf O Hf Hf O Hf Hf Hf O Hf O O O O O O O Hf Hf O Hf Hf O O O O Hf O O O Hf O O O O Hf O O O O O Hf O O O Hf Hf Hf O Hf O O O Hf Hf O O O O O O O O O O Hf Hf O O O Hf O O O O Mo O O Mo O O In O O Mo O O O In O O O O In O Mo In O", "tags": "11011101000011110100001111110101011001101010001011111001111110011000000121112121222212212121211121221121211211122111211112222122112212222121112211111111111111111111111111", "positions_angstrom": [[10.443, 2.99, 13.23], [2.58, 9.857, 12.791], [5.738, 10.232, 6.288], [3.904, 5.506, 13.554], [3.074, 4.021, 11.682], [6.251, 2.262, 11.469], [6.43, 6.566, 7.516], [10.402, 5.946, 11.583], [1.25, 0.537, 7.401], [0.655, 1.933, 5.281], [3.642, 8.702, 6.726], [6.142, 5.999, 9.038], [5.563, 0.846, 11.782], [5.188, 6.91, 9.977], [10.057, 1.326, 9.076], [5.247, 8.338, 13.241], [0.728, 7.141, 7.917], [2.291, 1.905, 9.391], [9.621, 7.134, 5.371], [8.644, 1.46, 8.256], [10.139, 5.967, 7.675], [3.02, 0.403, 5.608], [3.47, 5.543, 11.949], [9.811, 1.621, 12.614], [7.716, 7.698, 12.484], [8.809, 2.035, 11.475], [0.576, 8.535, 11.704], [2.325, 5.027, 15.966], [0.461, 9.756, 5.176], [6.393, 8.542, 12.129], [0.999, 1.764, 8.438], [4.826, 5.937, 11.182], [2.16, 6.698, 7.265], [0.94, 7.271, 9.492], [7.656, 4.406, 11.068], [4.944, 6.432, 6.802], [1.363, 0.512, 5.785], [7.712, 2.442, 9.186], [6.686, 5.972, 15.227], [7.773, 0.113, 8.029], [3.26, 0.589, 9.574], [8.379, 9.39, 5.859], [9.068, 5.09, 14.146], [7.14, 9.61, 6.916], [4.124, 10.233, 6.666], [3.674, 7.267, 7.437], [6.643, 10.166, 11.974], [10.28, 2.947, 6.266], [0.915, 7.063, 11.091], [1.926, 0.105, 16.134], [1.419, 9.898, 11.647], [7.605, 2.852, 10.765], [3.096, 6.455, 16.0], [0.056, 8.493, 7.322], [9.87, 8.713, 5.869], [3.215, 0.544, 13.674], [0.387, 0.594, 12.033], [2.4, 6.689, 11.618], [4.445, 0.65, 10.644], [1.652, 1.218, 17.269], [9.76, 3.429, 15.785], [9.252, 5.818, 6.318], [8.962, 2.128, 6.804], [5.907, 8.195, 10.603], [10.374, 4.064, 14.399], [9.746, 4.379, 5.675], [3.961, 7.389, 9.032], [6.796, 8.162, 7.58], [7.65, 5.815, 6.724], [4.055, 0.388, 8.159], [0.745, 3.134, 7.581], [2.166, 10.028, 10.196], [5.164, 6.619, 23.294], [1.258, 4.837, 14.713], [5.222, 0.537, 19.425], [8.612, 5.66, 19.577], [5.163, 2.735, 24.768], [6.875, 8.315, 20.65], [3.413, 4.031, 24.398], [1.652, 0.446, 19.437], [1.664, 2.736, 24.77], [6.915, 9.282, 24.395], [10.414, 0.253, 23.009], [6.913, 2.782, 22.813], [10.425, 9.772, 19.142], [5.166, 7.988, 24.765], [5.163, 10.428, 24.82], [3.445, 9.698, 18.754], [3.411, 2.781, 22.813], [1.428, 5.547, 19.391], [3.414, 9.282, 24.395], [6.954, 1.687, 19.193], [6.911, 4.032, 24.398], [10.326, 2.998, 20.761], [5.084, 9.496, 20.85], [1.538, 4.104, 20.898], [3.414, 0.254, 23.006], [6.863, 9.728, 19.08], [8.661, 6.618, 23.296], [10.417, 8.032, 22.809], [1.796, 9.403, 20.782], [8.69, 1.578, 21.098], [10.414, 9.279, 24.396], [1.508, 1.572, 21.137], [3.415, 5.504, 23.008], [10.367, 1.759, 19.091], [5.248, 1.632, 21.139], [1.663, 6.618, 23.293], [5.223, 4.139, 20.928], [5.054, 1.815, 17.266], [8.676, 4.189, 21.065], [8.664, 7.987, 24.766], [8.663, 10.428, 24.824], [6.958, 3.021, 20.711], [3.329, 3.729, 15.783], [5.507, 3.178, 14.656], [10.414, 2.779, 22.816], [8.602, 0.324, 19.379], [10.441, 8.327, 20.656], [3.4, 3.19, 20.738], [2.346, 1.879, 13.647], [5.165, 1.368, 23.295], [3.415, 8.031, 22.811], [1.663, 5.177, 24.821], [5.163, 5.178, 24.822], [5.332, 5.567, 19.435], [1.663, 1.368, 23.297], [8.665, 2.737, 24.77], [10.281, 6.87, 19.302], [7.014, 4.404, 19.191], [8.66, 5.178, 24.824], [6.912, 5.504, 23.008], [2.08, 7.112, 18.254], [6.917, 8.032, 22.81], [1.663, 7.986, 24.764], [6.916, 0.256, 23.007], [1.664, 10.427, 24.823], [3.498, 8.242, 20.686], [10.412, 4.032, 24.399], [3.382, 4.842, 19.427], [5.153, 6.869, 21.174], [8.621, 6.913, 21.204], [8.665, 1.369, 23.298], [10.411, 5.504, 23.01], [7.2, 3.532, 16.47], [0.57, 0.044, 15.197], [4.399, 7.438, 18.919], [3.344, 8.124, 17.502], [4.687, 8.291, 16.348], [8.696, 8.901, 15.268], [9.252, 10.478, 15.394], [4.716, 0.98, 13.183], [1.926, 9.135, 16.791], [8.474, 5.913, 12.055], [10.226, 4.31, 19.071], [8.799, 0.577, 16.985], [5.143, 3.318, 16.412], [3.271, 0.142, 15.256], [5.129, 4.807, 17.402], [8.64, 9.398, 20.848], [0.343, 2.948, 17.456], [6.99, 6.907, 19.229], [1.767, 6.869, 21.051], [1.525, 4.691, 17.34], [8.685, 5.762, 17.185], [3.75, 3.317, 13.468], [8.895, 0.949, 13.863], [7.993, 4.976, 15.822], [4.786, 7.011, 14.656], [3.391, 1.712, 19.383]]}, "structure_after_r2SCAN": {"cell_angstrom": [10.5, 10.5, 30.0], "elements": "O O O O O O Si O O O O O Si Si O O Si O O Si O O Si Si O O O Si O Si Si O O O O O Si O O O Si O O Si Si Si O Si Si Si Si Si O O Si Si O O O O O Si O O Si O O O O O O O Hf O Hf Hf O Hf Hf Hf O Hf O O O O O O O Hf Hf O Hf Hf O O O O Hf O O O Hf O O O O Hf O O O O O Hf O O O Hf Hf Hf O Hf O O O Hf Hf O O O O O O O O O O Hf Hf O O O Hf O O O O Mo O O Mo O O In O O Mo O O O In O O O O In O Mo In O", "tags": "11011101000011110100001111110101011001101010001011111001111110011000000121112121222212212121211121221121211211122111211112222122112212222121112211111111111111111111111111", "positions_angstrom": [[10.596, 3.044, 13.224], [2.626, 9.849, 12.764], [5.738, 10.232, 6.288], [4.005, 5.483, 13.586], [2.89, 3.962, 11.922], [6.327, 2.208, 11.538], [6.43, 6.566, 7.516], [10.382, 5.984, 11.588], [1.25, 0.537, 7.401], [0.655, 1.933, 5.281], [3.642, 8.702, 6.726], [6.142, 5.999, 9.038], [5.551, 0.834, 11.811], [5.122, 6.804, 9.998], [10.061, 1.317, 9.07], [5.233, 8.308, 13.393], [0.728, 7.141, 7.917], [2.289, 1.903, 9.394], [9.621, 7.134, 5.371], [8.644, 1.46, 8.256], [10.139, 5.967, 7.675], [3.02, 0.403, 5.608], [3.407, 5.475, 12.03], [9.97, 1.673, 12.61], [7.676, 7.656, 12.582], [8.886, 2.058, 11.537], [0.596, 8.57, 11.687], [2.406, 4.836, 16.143], [0.461, 9.756, 5.176], [6.333, 8.479, 12.231], [0.999, 1.764, 8.438], [4.671, 5.704, 11.06], [2.16, 6.698, 7.265], [0.959, 7.261, 9.498], [7.672, 4.387, 11.136], [4.944, 6.432, 6.802], [1.363, 0.512, 5.785], [7.742, 2.427, 9.236], [6.812, 5.839, 15.34], [7.773, 0.113, 8.029], [3.281, 0.606, 9.568], [8.379, 9.39, 5.859], [9.214, 5.066, 14.251], [7.14, 9.61, 6.916], [4.124, 10.233, 6.666], [3.674, 7.267, 7.437], [6.562, 10.096, 12.009], [10.28, 2.947, 6.266], [0.922, 7.078, 11.101], [2.056, -0.218, 16.221], [1.483, 9.904, 11.614], [7.655, 2.829, 10.818], [3.193, 6.258, 16.218], [0.056, 8.493, 7.322], [9.87, 8.713, 5.869], [3.241, 0.431, 13.776], [0.539, 0.678, 11.966], [2.371, 6.664, 11.706], [4.455, 0.72, 10.643], [1.761, 0.938, 17.31], [9.907, 3.337, 15.833], [9.252, 5.818, 6.318], [8.962, 2.128, 6.804], [5.798, 8.039, 10.756], [10.509, 4.024, 14.473], [9.746, 4.379, 5.675], [3.961, 7.389, 9.032], [6.796, 8.162, 7.58], [7.65, 5.815, 6.724], [4.055, 0.388, 8.159], [0.745, 3.134, 7.581], [2.228, 10.001, 10.167], [5.304, 6.216, 23.45], [1.389, 4.782, 14.84], [5.351, 0.095, 19.659], [8.742, 5.265, 19.722], [5.303, 2.332, 24.923], [7.024, 7.904, 20.826], [3.554, 3.628, 24.553], [1.804, 0.061, 19.561], [1.804, 2.332, 24.926], [7.055, 8.879, 24.551], [10.554, -0.151, 23.165], [7.054, 2.378, 22.969], [10.548, 9.379, 19.298], [5.306, 7.584, 24.921], [5.304, 10.024, 24.975], [3.618, 9.335, 19.0], [3.552, 2.377, 22.968], [1.561, 5.147, 19.513], [3.554, 8.878, 24.551], [7.07, 1.275, 19.358], [7.052, 3.628, 24.553], [10.472, 2.604, 20.906], [5.239, 9.089, 21.062], [1.663, 3.725, 21.037], [3.554, -0.15, 23.161], [7.026, 9.323, 19.274], [8.802, 6.214, 23.451], [10.557, 7.629, 22.965], [1.928, 9.026, 20.927], [8.837, 1.183, 21.259], [10.554, 8.876, 24.552], [1.671, 1.183, 21.272], [3.555, 5.101, 23.164], [10.534, 1.369, 19.238], [5.369, 1.24, 21.317], [1.804, 6.214, 23.449], [5.352, 3.739, 21.07], [5.188, 1.674, 17.246], [8.813, 3.789, 21.204], [8.804, 7.583, 24.922], [8.804, 10.025, 24.98], [7.083, 2.631, 20.857], [3.469, 3.634, 15.852], [5.575, 3.072, 14.674], [10.555, 2.376, 22.971], [8.753, -0.07, 19.601], [10.597, 7.932, 20.816], [3.531, 2.795, 20.884], [2.364, 1.744, 14.017], [5.305, 0.965, 23.45], [3.555, 7.627, 22.966], [1.804, 4.774, 24.976], [5.304, 4.774, 24.978], [5.464, 5.181, 19.58], [1.804, 0.964, 23.453], [8.805, 2.333, 24.926], [10.422, 6.466, 19.479], [7.139, 4.003, 19.328], [8.8, 4.774, 24.979], [7.052, 5.1, 23.163], [2.227, 6.793, 18.485], [7.058, 7.629, 22.965], [1.804, 7.582, 24.92], [7.056, -0.148, 23.163], [1.805, 10.024, 24.978], [3.622, 7.846, 20.842], [10.553, 3.628, 24.555], [3.517, 4.448, 19.558], [5.28, 6.47, 21.323], [8.754, 6.515, 21.356], [8.806, 0.966, 23.454], [10.552, 5.1, 23.165], [7.356, 3.352, 16.435], [0.698, -0.462, 15.298], [4.582, 7.107, 19.058], [3.501, 7.763, 17.668], [4.843, 8.024, 16.516], [8.514, 8.982, 15.317], [9.408, 10.399, 15.399], [4.672, 0.996, 13.196], [2.145, 8.897, 17.045], [8.485, 5.902, 12.117], [10.34, 3.904, 19.186], [9.134, 0.64, 16.97], [5.319, 3.179, 16.445], [3.358, -0.219, 15.271], [5.286, 4.622, 17.514], [8.795, 9.007, 21.043], [0.347, 2.569, 17.522], [7.126, 6.512, 19.398], [1.917, 6.481, 21.205], [1.602, 4.369, 17.468], [8.789, 5.55, 17.338], [3.71, 3.248, 13.633], [9.183, 0.945, 13.899], [8.142, 4.85, 15.907], [4.925, 6.886, 14.766], [3.555, 1.338, 19.506]]}, "run_times": ["melt and quench of 2 cells with the learned potential PET-MAD, 64 runs (170 atoms): 1,964 to 9,350 s each on 4 vCPUs (AMD EPYC, Intel Xeon).", "r²SCAN relaxation, 128 runs (170 atoms): 116 to 1,309 s each on 16 vCPUs (AMD EPYC, Intel Xeon).", "HSE06 single point, 4 runs (170 atoms): 805 to 995 s each on 16 vCPUs (Intel Xeon)."]}